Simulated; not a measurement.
{"series": "Nb in the voids of amorphous W–N", "what_changes": "the share of N", "about": "These values are gathered from the members' own records, and the series may have further members that aren't given here. A pair of members is compared in the methods that have both. The methods disagree on it if two put it in opposite orders, each by more than any stated margin, and it's otherwise too close to tell if one is within that margin. Signs are counted likewise. A percentage is null where the mean size is within the margin. Agreement between methods doesn't show that they're right.", "quantities": [{"quantity": "the mean solution energy of an extra atom that was put into a void, against its element, in eV", "methods_and_checks": ["Plane-wave PAW DFT, on paths that a learned potential proposed, in cells of 100 to 120 atoms that learned potentials quenched. The other methods are single points on them, and PBEsol's and RPBE's are scaled to their own volumes. This missed its check. It rests on three loose measurements of Cu's activation energy, with a mark of 25% on average. The last probably includes the energy of solution, and our mean top over the element is 58% under it. We found no value that we could use for amorphous Ta–N, Ta–Si–N, Ti–Si–N, W–N or a carbide. In 32 scored cases in metallic glasses the same barrier was on average 53% off, and too low in all. So these single hops' barriers and rates shouldn't be taken for those of long-range diffusion. No solution energy was checked. Sites differ, so in nitrides and carbides a case's mean solution energy has a standard error of about 0.24 eV (34% of its typical size), and its mean barrier one of 0.23 eV (18%). In other hosts those are 0.16 eV (26%) and 0.18 eV (16%)."], "members": [{"member": "amorphous W₄N", "note": "In 2 of 6 places it took a host atom's site. Its record has doubts on 1 of 6 places.", "r²SCAN": 0.26, "PBEsol": 0.13, "RPBE": 0.31}, {"member": "amorphous W₂N", "note": "In 2 of 6 places it took a host atom's site. Its record has doubts on 2 of 6 places.", "r²SCAN": -0.68, "PBEsol": -0.98, "RPBE": -0.45}, {"member": "amorphous WN", "PBEsol": -1.72, "RPBE": -1.02}]}, {"quantity": "the mean barrier of the lowest single hop that was found from where it came to rest, in eV", "methods_and_checks": ["Plane-wave PAW DFT, on paths that a learned potential proposed, in cells of 100 to 120 atoms that learned potentials quenched. The other methods are single points on them, and PBEsol's and RPBE's are scaled to their own volumes. This missed its check. It rests on three loose measurements of Cu's activation energy, with a mark of 25% on average. The last probably includes the energy of solution, and our mean top over the element is 58% under it. We found no value that we could use for amorphous Ta–N, Ta–Si–N, Ti–Si–N, W–N or a carbide. In 32 scored cases in metallic glasses the same barrier was on average 53% off, and too low in all. So these single hops' barriers and rates shouldn't be taken for those of long-range diffusion. No solution energy was checked. Sites differ, so in nitrides and carbides a case's mean solution energy has a standard error of about 0.24 eV (34% of its typical size), and its mean barrier one of 0.23 eV (18%). In other hosts those are 0.16 eV (26%) and 0.18 eV (16%)."], "members": [{"member": "amorphous W₄N", "note": "In 2 of 6 places it took a host atom's site. Its record has doubts on 1 of 6 places.", "r²SCAN": 1.95, "PBEsol": 1.97, "RPBE": 1.78}, {"member": "amorphous W₂N", "note": "In 2 of 6 places it took a host atom's site. Its record has doubts on 2 of 6 places.", "r²SCAN": 1.41, "PBEsol": 1.46, "RPBE": 1.3}, {"member": "amorphous WN", "r²SCAN": 1.33, "PBEsol": 1.39, "RPBE": 1.25}], "agreement": {"margin": 0.05, "all methods": {"on_each_member's_sign": {"agree": 3, "disagree": 0}, "on_each_pair's_order": {"agree": 2, "disagree": 0, "too_close_to_tell": 1}}, "PBEsol against r²SCAN": {"on_each_member's_sign": {"agree": 3, "disagree": 0}, "on_each_pair's_order": {"agree": 3, "disagree": 0}, "mean_difference": 0.0433, "mean_absolute_difference_as_percent_of_the_mean_size": 2.8, "mean_absolute_difference_in_changes_between_members_as_percent_of_their_mean_size": 6.5}, "RPBE against r²SCAN": {"on_each_member's_sign": {"agree": 3, "disagree": 0}, "on_each_pair's_order": {"agree": 2, "disagree": 0, "too_close_to_tell": 1}, "mean_difference": -0.12, "mean_absolute_difference_as_percent_of_the_mean_size": 7.7, "mean_absolute_difference_in_changes_between_members_as_percent_of_their_mean_size": 14.5}}}, {"quantity": "the mean energy at that hop's top, against the guest's element, in eV", "methods_and_checks": ["Plane-wave PAW DFT, on paths that a learned potential proposed, in cells of 100 to 120 atoms that learned potentials quenched. The other methods are single points on them, and PBEsol's and RPBE's are scaled to their own volumes. This missed its check. It rests on three loose measurements of Cu's activation energy, with a mark of 25% on average. The last probably includes the energy of solution, and our mean top over the element is 58% under it. We found no value that we could use for amorphous Ta–N, Ta–Si–N, Ti–Si–N, W–N or a carbide. In 32 scored cases in metallic glasses the same barrier was on average 53% off, and too low in all. So these single hops' barriers and rates shouldn't be taken for those of long-range diffusion. No solution energy was checked. Sites differ, so in nitrides and carbides a case's mean solution energy has a standard error of about 0.24 eV (34% of its typical size), and its mean barrier one of 0.23 eV (18%). In other hosts those are 0.16 eV (26%) and 0.18 eV (16%)."], "members": [{"member": "amorphous W₄N", "note": "In 2 of 6 places it took a host atom's site. Its record has doubts on 1 of 6 places.", "r²SCAN": 2.21, "PBEsol": 2.1, "RPBE": 2.09}, {"member": "amorphous W₂N", "note": "In 2 of 6 places it took a host atom's site. Its record has doubts on 2 of 6 places.", "r²SCAN": 0.73, "PBEsol": 0.48, "RPBE": 0.85}, {"member": "amorphous WN", "r²SCAN": 0.05, "PBEsol": -0.33, "RPBE": 0.24}], "agreement": {"margin": 0.05, "all methods": {"on_each_member's_sign": {"agree": 2, "disagree": 1}, "on_each_pair's_order": {"agree": 3, "disagree": 0}}, "PBEsol against r²SCAN": {"on_each_member's_sign": {"agree": 2, "disagree": 0, "too_close_to_tell": 1}, "on_each_pair's_order": {"agree": 3, "disagree": 0}, "mean_difference": -0.247, "mean_absolute_difference_as_percent_of_the_mean_size": 24.7, "mean_absolute_difference_in_changes_between_members_as_percent_of_their_mean_size": 12.5}, "RPBE against r²SCAN": {"on_each_member's_sign": {"agree": 2, "disagree": 0, "too_close_to_tell": 1}, "on_each_pair's_order": {"agree": 3, "disagree": 0}, "mean_difference": 0.0633, "mean_absolute_difference_as_percent_of_the_mean_size": 14.4, "mean_absolute_difference_in_changes_between_members_as_percent_of_their_mean_size": 14.4}}}]}